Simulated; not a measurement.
{"material": "amorphous Zn₆₁In₃₃W₆ oxide", "family": "amorphous oxide semiconductors", "design": {"base": "Zn", "second": "W", "second_percent": 6, "third": "In", "third_percent": 33, "fourth": null, "fourth_percent": 0}, "nominal_atomic_percent": {"In": 14.44, "O": 56.24, "W": 2.63, "Zn": 26.7}, "method": "One cell of this glass, which learned potentials quenched from the melt and DFT then relaxed. One cell's values scatter about the glass's. Springs kept the hot anions from pairing. So fast a quench leaves more disorder than a real glass has, and the composition may really crystallise or unmix. VASP then calculated the cells in r²SCAN+rVV10 at one k-point, without spin. A cell counts as relaxed if no force is over 0.15 eV/Å. A learned potential proposes how the ions follow a strain or a field, and directions in which it slides are pinned. That can leave one cell's modulus a fifth too high. The moduli are Voigt's averages, an upper bound. Neighbours are counted within 1.32 times the cation's usual distance to its three nearest anions, and their means are over the cations. The mean bond length averages each kind of bond's median. The formation energy is from the elements' crystals and molecules, whose runs had their own cutoff and k-meshes, with no correction. The electrons' responses are plain r²SCAN's. The spectrum is of independent electrons on a finer mesh, with the empty bands raised by HSE06's shift. Tauc's line is fitted where α is 30,000 to 200,000 per cm, and no gap is given where it ends well below the cells' lowest transitions. The index is at 633 nm, from ε∞ in a finite field, with that spectrum's dispersion.", "check_against_measurements": {"summary": "Against measurements on dense films and bulk glasses of oxides and oxynitrides, this method's mean error, and its root-mean-square error in a change, were: density 1% low and 5% (45 cases); Young's modulus 18% low and 21% (29 cases); index 1% high and 3% (34 cases); dielectric constant κ 3% low and 37% (76 cases); Tauc gap 13% low and 23% (31 cases, and 1 with no value). Over amorphous materials of all sorts, they were 1% high and 2% for 50 bond lengths, and 1% high and 13% for 53 coordination numbers. No formation energy or thermal conductivity was compared.", "properties": {"density": {"bar": "met", "least_change_taken_as_resolved": "12%"}, "Young's modulus": {"bar": "missed, with an error in a change of 21% (23% among films), against a bar of 11% and 64% for predicting no change", "least_change_taken_as_resolved": "26%"}, "refractive index": {"bar": "missed, with an error in a change of 4.1% among films, against a bar of 3.5% and 19% for predicting no change", "least_change_taken_as_resolved": "7%"}, "dielectric constant κ": {"bar": "missed, with an error in a change of 37% (45% among films), against a bar of 15% and 90% for predicting no change", "least_change_taken_as_resolved": "57%"}, "mean bond length": {"bar": "missed, with an error in a change of 2.7% among films, against a bar of 2% and 22% for predicting no change", "least_change_taken_as_resolved": "4%"}, "mean coordination number": {"bar": "missed, with an error in a change of 13% (15% among films), against a bar of 10% and 69% for predicting no change", "least_change_taken_as_resolved": "17%"}}}, "atoms_in_the_cell": {"In": 14, "O": 57, "W": 3, "Zn": 27}, "density_g_per_cm3": 6.361, "youngs_modulus_gpa": 102.518, "mean_coordination": 4.727, "mean_bond_length_angstrom": 2.036, "formation_energy_ev_per_atom": -1.725, "bulk_modulus_gpa": 99.834, "shear_modulus_gpa": 38.574, "failures": [], "structure_from_the_learned_potential": {"cubic_cell_side_angstrom": 10.905, "positions_angstrom": {"In": [[6.187, 5.078, 4.996], [0.598, 3.662, 6.882], [10.855, 0.632, 8.886], [8.96, 6.073, 6.807], [4.852, 3.327, 2.128], [7.99, 10.72, 0.086], [2.042, 5.433, 1.533], [3.114, 4.25, 9.84], [1.515, 2.921, 3.637], [0.98, 8.153, 10.859], [5.773, 2.033, 9.851], [10.326, 9.07, 5.962], [10.663, 2.646, 0.595], [3.424, 8.891, 5.443]], "O": [[5.135, 8.108, 10.14], [5.427, 5.059, 3.107], [5.385, 6.999, 5.219], [4.429, 5.458, 8.748], [7.881, 7.948, 2.476], [10.156, 2.138, 7.575], [4.001, 4.959, 0.763], [10.4, 5.891, 4.135], [3.564, 10.451, 1.432], [9.28, 3.924, 10.615], [0.458, 1.288, 2.651], [10.059, 4.772, 8.056], [0.44, 9.585, 9.515], [2.119, 2.544, 5.584], [6.382, 2.889, 0.742], [2.621, 10.559, 4.349], [4.94, 1.289, 7.847], [7.595, 10.157, 4.106], [3.004, 2.279, 2.246], [6.967, 5.983, 10.761], [6.082, 10.874, 9.997], [7.16, 6.561, 7.803], [3.899, 8.99, 7.532], [3.724, 2.207, 10.193], [5.417, 1.765, 3.477], [7.632, 1.447, 5.978], [5.133, 3.839, 6.175], [2.038, 7.422, 9.098], [8.241, 8.783, 10.259], [1.063, 1.449, 10.528], [10.498, 8.864, 3.827], [1.762, 0.366, 7.66], [8.463, 2.676, 3.499], [5.275, 7.884, 2.113], [5.1, 9.514, 4.118], [10.632, 0.205, 4.911], [2.771, 7.603, 3.918], [9.184, 1.257, 10.179], [1.449, 8.574, 6.324], [10.779, 3.828, 2.362], [8.417, 5.153, 2.364], [6.967, 3.297, 8.593], [2.409, 7.416, 1.175], [2.323, 4.862, 3.444], [10.206, 6.936, 0.033], [2.335, 3.428, 8.087], [8.224, 4.814, 5.217], [9.549, 10.23, 7.565], [0.888, 9.682, 1.721], [9.226, 10.666, 1.925], [10.522, 3.333, 4.99], [8.55, 7.787, 5.529], [6.725, 9.333, 7.505], [1.772, 5.434, 6.29], [1.207, 4.511, 10.78], [6.48, 10.319, 1.621], [10.275, 7.486, 7.6]], "W": [[10.69, 10.503, 2.89], [6.521, 9.174, 2.999], [9.364, 4.249, 3.604]], "Zn": [[7.631, 4.326, 0.69], [6.334, 5.165, 8.887], [3.939, 0.592, 3.269], [3.95, 7.328, 8.775], [8.902, 3.054, 8.841], [2.65, 1.133, 0.659], [8.371, 7.181, 0.643], [6.683, 7.917, 6.218], [3.321, 4.134, 6.481], [6.195, 2.439, 6.869], [1.652, 0.634, 5.705], [1.954, 9.34, 8.122], [1.208, 6.839, 7.458], [9.647, 8.703, 8.935], [5.214, 6.558, 0.604], [4.906, 9.701, 0.307], [10.481, 5.348, 9.916], [6.82, 8.036, 9.118], [2.713, 8.938, 2.423], [5.194, 10.319, 8.145], [7.123, 1.274, 4.032], [9.585, 1.711, 5.685], [4.406, 6.669, 3.448], [3.058, 1.627, 8.326], [1.421, 6.239, 4.518], [9.213, 7.36, 3.722], [7.835, 10.687, 6.84]]}}, "structure_relaxed_by_dft": {"cubic_cell_side_angstrom": 10.808, "positions_angstrom": {"In": [[6.21, 5.279, 4.873], [0.865, 3.692, 6.794], [10.79, 0.682, 8.794], [8.946, 5.9, 6.554], [4.831, 3.285, 2.096], [7.843, 10.475, 0.199], [1.828, 5.552, 1.467], [3.144, 4.161, 9.823], [1.59, 2.984, 3.606], [0.836, 8.189, 10.712], [5.784, 1.958, 9.737], [10.493, 9.252, 5.776], [10.716, 2.684, 0.702], [3.436, 8.622, 5.471]], "O": [[5.138, 7.962, 10.226], [5.366, 5.026, 3.051], [4.608, 6.687, 5.628], [4.396, 5.484, 8.667], [8.006, 7.975, 2.223], [10.193, 2.366, 7.65], [3.896, 4.963, 0.806], [10.137, 5.941, 4.521], [3.506, 10.352, 1.469], [9.258, 3.817, 10.542], [0.432, 1.417, 2.502], [10.41, 5.169, 7.888], [0.257, 9.463, 9.232], [2.15, 2.485, 5.494], [6.349, 2.902, 0.705], [2.719, 10.346, 4.292], [5.054, 1.239, 7.718], [7.681, 10.006, 4.237], [2.995, 2.267, 2.21], [6.962, 5.925, 10.63], [5.993, 10.707, 10.004], [7.169, 6.398, 7.623], [3.914, 8.922, 7.622], [3.75, 2.136, 10.077], [5.431, 1.722, 3.408], [7.595, 1.459, 5.824], [5.262, 4.023, 6.167], [1.892, 7.327, 9.035], [8.27, 8.634, 10.077], [1.045, 1.382, 10.452], [10.307, 8.848, 3.747], [1.792, 0.407, 7.57], [8.46, 2.529, 3.248], [5.262, 7.629, 2.421], [5.281, 9.199, 4.528], [10.666, 0.35, 4.738], [2.544, 7.585, 3.851], [8.983, 1.06, 9.982], [1.501, 8.491, 6.349], [10.77, 4.005, 2.448], [8.357, 5.144, 2.472], [6.941, 3.236, 8.506], [2.356, 7.49, 1.083], [2.321, 4.975, 3.377], [10.322, 6.653, 0.335], [2.573, 3.514, 7.961], [8.12, 4.478, 5.223], [9.453, 10.458, 7.158], [0.749, 9.684, 1.615], [9.02, 10.778, 1.954], [10.452, 3.298, 4.989], [7.251, 7.267, 4.621], [6.803, 9.124, 7.445], [1.856, 5.531, 6.253], [1.218, 4.337, 10.71], [6.403, 9.991, 1.833], [9.815, 7.701, 7.028]], "W": [[10.525, 10.54, 2.824], [6.548, 8.763, 3.231], [9.249, 4.066, 3.654]], "Zn": [[7.642, 4.302, 0.743], [6.293, 5.048, 8.724], [3.953, 0.577, 3.233], [3.822, 7.334, 8.927], [8.745, 2.77, 8.94], [2.674, 1.099, 0.605], [8.442, 7.061, 0.571], [6.173, 7.703, 6.307], [3.702, 4.979, 6.766], [6.192, 2.478, 6.662], [1.829, 0.621, 5.599], [1.987, 9.298, 8.099], [0.912, 6.785, 7.446], [9.252, 8.92, 8.448], [5.243, 6.429, 0.782], [4.901, 9.565, 0.469], [10.45, 5.242, 9.817], [6.773, 7.747, 9.128], [2.547, 8.93, 2.455], [5.301, 10.181, 8.133], [7.136, 1.13, 3.876], [9.536, 1.659, 5.9], [3.976, 6.312, 3.524], [3.19, 1.688, 8.03], [1.269, 6.252, 4.539], [9.094, 7.225, 3.582], [7.623, 10.367, 6.236]]}}, "run_times": ["melt and quench on the learned potential PET-MAD-S 1.6 (with VASP's single points, to correct its pressure), 6 runs (101 to 104 atoms): 2,412 to 5,738 s each on 16 vCPUs (AMD EPYC, Intel Xeon).", "r²SCAN+rVV10 relaxation in VASP, 6 runs (101 to 104 atoms): 1,058 to 4,850 s each on 16 vCPUs (AMD EPYC, Intel Xeon).", "r²SCAN response to a field in VASP, 4 runs (101 to 102 atoms): 1,949 to 5,074 s each on 16 vCPUs (AMD EPYC, Intel Xeon).", "r²SCAN+rVV10 force constants in VASP, 4 runs (101 to 102 atoms): 1,994 to 2,540 s each on 16 vCPUs (AMD EPYC, Intel Xeon).", "r²SCAN+rVV10 elastic constants in VASP, 6 runs (101 to 104 atoms): 2,387 to 4,582 s each on 16 vCPUs (AMD EPYC, Intel Xeon).", "HSE06 levels in VASP, 4 runs (101 to 102 atoms): 208 to 629 s each on 16 vCPUs (AMD EPYC, Intel Xeon).", "r²SCAN optical spectrum in VASP, 4 runs (101 to 102 atoms): 1,183 to 1,654 s each on 16 vCPUs (Intel Xeon)."]}